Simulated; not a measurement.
{"formula": "Cu3TaTe3Se", "space_group": "R3m", "property": "relaxed structure and formation energy", "method": {"name": "r²SCAN+rVV10", "program": "dft", "known_error": "On compounds with a large volume per atom in our tests, it missed measured formation enthalpies by 0.06 eV per atom and volumes by 1.7% on average. Its competing phases and elements may have used any of our builds. Put on one zero, their energies agreed within 0.13 meV per atom in nine of ten, but about one magnetic run in fifty ended in another state."}, "notes": ["A learned potential took the relaxation's first steps, and DFT finished it. No distortion of lower symmetry was looked for, except any that an order of spins or orbitals brings, so the crystal may be unstable against one.", "The values with spin–orbit coupling rest on a further run, with no atom moved. All the others leave it out.", "The hull is built from a list of measured and predicted phases of these elements, in the same method. Most of those were relaxed by a learned potential and then loosely by DFT, which in a few left the potential's cell as it was.", "In our tests the cohesive energies of 22 transition metals missed by 0.4 eV per atom on average, and a compound carries its elements' errors in proportion.", "The formation energy is relative to fcc Cu, bcc Ta, trigonal Te and trigonal Se.", "Our list of phases has no other structure of this formula, so none was compared.", "r²SCAN+rVV10 puts Cu's and Ag's filled d levels too high, so such a compound's gap is typically 0.6 to 1.1 eV too narrow, and can close."], "values": {"formation_energy_eV_per_atom": -0.361, "energy_above_hull_meV_per_atom": 2, "cohesive_energy_eV_per_atom": 4.23, "band_gap_eV": 1.22, "gap_is_direct": false, "least_direct_gap_eV": 1.79, "density_g_per_cm3": 6.96, "volume_Å3_per_atom": 24.84, "magnetic_order": "none", "formation_energy_with_spin_orbit_eV_per_atom": -0.356, "band_gap_with_spin_orbit_eV": 1.16, "least_direct_gap_with_spin_orbit_eV": 1.76, "dimensions_of_bonding": 3, "is_polar": true, "nearest_neighbours_Å": {"Ta–Se": 2.44, "Cu–Se": 2.45, "Cu–Te": 2.58}, "neighbours": {"Cu": "1 Se at 2.45 Å, 3 Te (2 at 2.58 and 1 at 2.60 Å) and 2 Ta at 2.90 and 2.94 Å [CuSeTe₃ tetrahedron, angles 107 to 114°]", "Ta": "1 Se at 2.44 Å, 3 Te at 2.65 Å and 6 Cu (3 at 2.90 and 3 at 2.94 Å) [TaSeTe₃ tetrahedron]", "Te": "3 Cu (2 at 2.58 and 1 at 2.60 Å) and 1 Ta at 2.65 Å", "Se": "1 Ta at 2.44 Å and 3 Cu at 2.45 Å"}, "lowest_mixture_of_other_formulas": [{"formula": "Cu3TaTe4", "space_group": "P-43m", "share_of_atoms": 0.667, "formation_energy_eV_per_atom": -0.295, "structure_is_from": "the Materials Project"}, {"formula": "Cu3TaTeSe3", "space_group": "R3m", "share_of_atoms": 0.333, "formation_energy_eV_per_atom": -0.499, "structure_is_by_analogy": true}], "energy_above_that_mixture_meV_per_atom": 2}, "structure": {"cell": {"a": 8.21, "c": 10.213}, "sites": [["Cu", "9b", 0.1645, 0.8355, 0], ["Ta", "3a", 0, 0, 0.1674], ["Te", "9b", 0.1757, 0.8243, 0.2537], ["Se", "3a", 0, 0, 0.9283]], "relaxed_in": "r²SCAN+rVV10", "before_relaxation": {"source": "a guess, made by putting other elements into another crystal's structure, and relaxing or resizing it with learned potentials", "space_group": "R3m", "cell": {"a": 8.271, "c": 10.38}, "sites": [["Cu", "9b", 0.1641, 0.8359, 0], ["Ta", "3a", 0, 0, 0.1675], ["Te", "9b", 0.1744, 0.8256, 0.2517], ["Se", "3a", 0, 0, 0.9321]]}}, "notes_on_the_results": {"notes": ["Through its 3 Te and 1 Se, Cu shares edges with 2 Ta, and corners with 8 Cu (Cu–Se/Te–Cu 106 to 111°). Through its 3 Te and 1 Se, Ta shares edges with 6 Cu.", "The relaxed crystal is itself among the listed phases, one built by analogy with a form of Cu₃VTe₃Se.", "No moments survive from a start with parallel spins.", "The band gap is indirect, from the zone-boundary point k = (0, 0, 1.5) to the zone-boundary point k = (0.5, 0, 0.5). The least direct gap lies at the zone-boundary point k = (0.5, 0, 0.5). Here k is in the reciprocal axes of the conventional cell."]}, "run_times": {"relaxation_and_ground_state": ["The learned potential PET-MAD, first guess at the structure, which DFT may not use (8 atoms): 11 s on 4 vCPUs (Intel Xeon).", "r²SCAN+rVV10 single point, 3 runs (8 atoms): from 9 s (32 k-points) to 19 s (200 k-points) on 4 vCPUs (AMD EPYC), summing to 42 s.", "r²SCAN+rVV10 relaxation (8 atoms, 54 k-points, 6 steps): 17 s on 4 vCPUs (AMD EPYC).", "r²SCAN+rVV10 single point with band energies, 2 runs (8 atoms, 54 k-points): 16 s (bands at 36 k-points) and 19 s (bands at 21 k-points) on 4 vCPUs (AMD EPYC).", "r²SCAN+rVV10+SOC single point with band energies (8 atoms, 32 k-points, bands at 7 k-points): 28 s on 4 vCPUs (AMD EPYC).", "Together these used 8.9 vCPU-minutes."]}}